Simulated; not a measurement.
{"formula": "Ga2GeBr8", "space_group": "C2/m", "property": "refractive index and optical absorption", "method": {"name": "r²SCAN+rVV10 by independent particles, moved to HSE06's gap, without excitons, local fields, phonons or spin–orbit coupling", "program": "dft", "known_error": "In our tests on 54 crystals with direct gaps over 1.2 eV, it missed the refractive index measured below the gap by 3% on average, while Abbe numbers were about a quarter too high, and absorption near the edge was often only half the measured."}, "notes": ["Local fields would lower the index and the absorption most for light polarised perpendicular to its chains.", "The onsets share the error of HSE06's gap. In our tests on 31 oxides and halides of Zn, Cd, Ga, In, Ge, Sn or Sb, HSE06's gap was nearly always narrower than the measured one, by 0.55 eV on average.", "Coordinates of k are in the reciprocal axes of the conventional cell.", "The remaining notes are on the crystal's structure and ground state.", "The gap of a halide in r²SCAN+rVV10 is typically 25 to 35% too narrow, by our tests."], "caution": "The crystal's structure or ground state is in some doubt; see the notes after the results.", "values": {"refractive_index_at_long_wavelengths": 2.0, "electronic_permittivity": 4.01, "refractive_index_at_589_nm": 2.08, "refractive_index_at_589_nm_by_polarisation": {"along b": 2.0, "nearly perpendicular to the ab plane": 2.1, "at 4° from a": 2.12}, "birefringence_at_long_wavelengths": 0.1, "birefringence_at_589_nm": 0.118, "abbe_number": 18, "onset_of_direct_absorption_at_1_per_μm_eV": 3.92, "onset_above_band_gap_eV": 0.33, "onset_of_direct_absorption_at_10_per_μm_eV": 4.06, "direct_absorption_at_589_nm_per_μm": 0, "efficiency_of_an_ideal_solar_cell_0.5_μm_thick_by_direct_absorption_percent": 0.1}, "structure": {"cell": {"a": 13.557, "b": 8.05, "c": 6.405, "beta": 93.86}, "sites": [["Ga", "4i", 0.1803, 0, 0.6263], ["Ge", "2a", 0, 0, 0], ["Br", "4i", 0.1776, 0, 0.2581], ["Br", "4i", 0.3423, 0, 0.7517], ["Br", "8j", 0.0905, 0.2304, 0.7455]], "relaxed_in": "r²SCAN+rVV10", "starting_structure": "a calculated one from the Open Quantum Materials Database"}, "ground_state": {"method": "r²SCAN+rVV10", "program": "dft", "energy_above_hull_meV_per_atom": 12, "magnetic_order": "none"}, "notes_on_the_results": {"notes": ["Every transition is moved up by 0.68 eV, which makes the least direct gap 3.89 eV, as in HSE06. The band gap in HSE06 is 3.58 eV, and without phonons nothing is absorbed between the two.", "The transition across r²SCAN+rVV10's least direct gap, at a point near k = (0.01, 0, −0.18), is weak: its Kane energy 2|p|²/m is 0.44 eV, as a mean over polarisations. The first transition at that point whose mean Kane energy is 1 eV or more lies 0.93 eV higher.", "Some polarisation reaches 1 per μm at 3.89 eV, and at 4.10 eV all of them do, a spread of 0.21 eV. The first polarisation lies at 32° from c and the last along b, 90° apart.", "Up to 11 eV, the mean ε₂, smoothed by 0.1 eV, has 5 peaks, of which the lowest in energy and the most prominent are 4.9 at 5.0 eV, 4.8 at 6.0 eV, 4.2 at 7.6 eV and 4.4 at 10.2 eV.", "The remaining notes are on the crystal's structure and ground state.", "The crystal's relaxation moved far from the starting structure.", "The crystal lies 12 meV per atom above another structure of this formula, one from Alexandria in space group C2/c."]}, "run_times": {"this_property": ["HSE06 single point with band energies (11 atoms, 36 k-points, bands at 6 k-points): 23 s on 16 vCPUs (Intel Xeon).", "r²SCAN+rVV10 single point with independent-particle optics (11 atoms, 48 k-points, 12-point k-mesh for the optics, 109 bands, k·p interpolation between the k-points): 45 s on 4 vCPUs (AMD EPYC).", "r²SCAN+rVV10 single point with independent-particle optics (11 atoms, 48 k-points, 1 k-point for the optics, 26 empty bands): 56 s on 4 vCPUs (Intel Xeon).", "Together these used 13 vCPU-minutes."]}}